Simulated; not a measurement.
{"formula": "Ca2PtZn6", "space_group": "P-3m1", "property": "relaxed structure and formation energy", "method": {"name": "r²SCAN", "program": "dft", "known_error": "On alloys and other crystals with few anions or none in our tests, it missed measured formation enthalpies by 0.05 eV per atom and volumes by 1.5% on average. Its competing phases and elements may have used any of our builds. Put on one zero, their energies agreed within 0.13 meV per atom in nine of ten, but about one magnetic run in fifty ended in another state."}, "notes": ["A learned potential took the relaxation's first steps, and DFT finished it. No distortion of lower symmetry was looked for, except any that an order of spins or orbitals brings, so the crystal may be unstable against one.", "The values with spin–orbit coupling rest on a further run, with no atom moved. All the others leave it out.", "The hull is built from a list of measured and predicted phases of these elements, in the same method. Most of those were relaxed by a learned potential and then loosely by DFT, which in a few left the potential's cell as it was.", "In our tests the cohesive energies of 22 transition metals missed by 0.4 eV per atom on average, and a compound carries its elements' errors in proportion.", "The states at the Fermi level are averaged over about 0.1 eV.", "The formation energy is relative to fcc Ca, fcc Pt and hcp Zn.", "Our list of phases has no other structure of this formula, so none was compared."], "values": {"formation_energy_eV_per_atom": -0.424, "energy_above_hull_meV_per_atom": 39, "cohesive_energy_eV_per_atom": 2.5, "band_gap_eV": 0.0, "states_at_fermi_level_per_eV_per_atom": 0.37, "unenhanced_sommerfeld_coefficient_mJ_per_K2_per_mol_of_atoms": 0.88, "density_g_per_cm3": 6.89, "volume_Å3_per_atom": 17.89, "magnetic_order": "none", "formation_energy_with_spin_orbit_eV_per_atom": -0.419, "band_gap_with_spin_orbit_eV": 0.0, "states_at_fermi_level_with_spin_orbit_per_eV_per_atom": 0.37, "dimensions_of_bonding": 3, "is_polar": false, "nearest_neighbours_Å": {"Zn–Zn": 2.59, "Pt–Zn": 2.62, "Ca–Zn": 3.04}, "neighbours": {"Ca": "12 Zn (6 at 3.04, 3 at 3.20 and 3 at 3.52 Å), 3 Pt at 3.32 Å and 3 Ca at 3.60 Å", "Pt": "6 Zn at 2.62 Å and 6 Ca at 3.32 Å [icosahedron]", "Zn": "6 Zn (2 at 2.59, 2 at 2.65 and 2 at 2.92 Å), 1 Pt at 2.62 Å and 4 Ca (2 at 3.04, 1 at 3.20 and 1 at 3.52 Å)"}, "lowest_mixture_of_other_formulas": [{"formula": "CaZn5", "space_group": "P6/mmm", "share_of_atoms": 0.667, "formation_energy_eV_per_atom": -0.263, "structure_is_from": "the Materials Project"}, {"formula": "CaPtZn", "space_group": "Pnma", "share_of_atoms": 0.333, "formation_energy_eV_per_atom": -0.862, "structure_is_by_analogy": true}], "energy_above_that_mixture_meV_per_atom": 39}, "structure": {"cell": {"a": 5.578, "c": 5.973}, "sites": [["Ca", "2d", "1/3", "2/3", 0.1348], ["Pt", "1a", 0, 0, 0], ["Zn", "6i", 0.1747, 0.8253, 0.6645]], "relaxed_in": "r²SCAN", "before_relaxation": {"source": "a calculated one from the Alexandria database", "space_group": "P-3m1", "cell": {"a": 5.711, "c": 5.927}, "sites": [["Ca", "2d", "1/3", "2/3", 0.1417], ["Pt", "1a", 0, 0, 0], ["Zn", "6i", 0.1762, 0.8238, 0.6654]]}}, "notes_on_the_results": {"notes": ["The relaxed crystal is itself among the listed phases, one from Alexandria.", "No lower state came from starting with parallel spins."]}, "run_times": {"relaxation_and_ground_state": ["The learned potential PET-MAD, first guess at the structure, which DFT may not use (9 atoms): 12 s on 4 vCPUs (AMD EPYC).", "r²SCAN single point, 5 runs (9 atoms): from 8 s (243 k-points, light settings) to 17 s (675 k-points) on 4 vCPUs (AMD EPYC), summing to 60 s.", "r²SCAN relaxation (9 atoms, 336 k-points, 5 steps): 16 s on 16 vCPUs (Intel Xeon).", "r²SCAN single point with band energies (9 atoms, 336 k-points, bands at 189 k-points): 9 s on 16 vCPUs (AMD EPYC).", "r²SCAN single point with density of states (9 atoms, 135 k-points, 1,080-point k-mesh for the density of states): 13 s on 4 vCPUs (AMD EPYC).", "r²SCAN+SOC single point with density of states (9 atoms, 135 k-points, 1,080-point k-mesh for the density of states): 24 s on 16 vCPUs (AMD EPYC).", "Together these used 19 vCPU-minutes."]}}